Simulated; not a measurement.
{"formula": "Ti2I2BrCl", "space_group": "Pmn2_1", "property": "effective masses", "method": {"name": "r²SCAN+U+rVV10 without spin–orbit coupling or phonons, as the bare bands' conductivity masses, averaged over each edge's carriers at 300 K", "program": "The DFT code and BoltzTraP2 26.3.1"}, "notes": ["The layers lie in the ab plane.", "A carrier's mass is the harmonic mean over directions.", "The distance to the next band is the least at one k-point, among the states within 0.1 eV of the edge.", "The masses are averaged over magnetic domains.", "Spin–orbit coupling on its heavy atoms can change the masses markedly.", "The moments are held in their order, which a real crystal may have lost at 300 K. Another order, even of nearly the same energy, can halve or double a heavy mass.", "Values are capped at 50 mₑ. A heavier mass is only rough, and the interpolation's noise can make it far too light.", "These masses can depend strongly on the U, and with the same U two codes differed by a quarter in one of our tests. Real carriers in such a crystal may hop as small polarons, which are left out.", "The remaining notes are on the crystal's structure and ground state.", "In our tests on five chlorides and bromides, the gap in r²SCAN with a U was up to 1.5 eV too narrow.", "r²SCAN+U+rVV10 can choose the wrong magnetic order, or give one to a crystal that really has none."], "caution": "Some of these results are doubtful; see the notes after them.", "values": {"electron_mass_mₑ": 10, "electron_masses_by_direction_mₑ": {"along a": 7.0, "along b": 7.4, "along c": "over 50"}, "electron_mass_within_layers_mₑ": 7.2, "electron_density_of_states_mass_mₑ": 11, "effective_density_of_conduction_states_at_300_K_per_cm3": 8.9e+20, "distance_to_the_next_conduction_band_of_its_spin_eV": 0.0, "hole_mass_mₑ": 13, "hole_masses_by_direction_mₑ": {"along b": 7.9, "along a": 12, "along c": "over 50"}, "hole_mass_within_layers_mₑ": 9.4, "hole_density_of_states_mass_mₑ": 18, "effective_density_of_valence_states_at_300_K_per_cm3": 1.9e+21, "distance_to_the_next_valence_band_of_its_spin_eV": 0.0}, "structure": {"cell": {"a": 4.029, "b": 6.856, "c": 13.144}, "sites": [["Ti", "2a", 0, -0.0336, -0.0017], ["Ti", "2a", 0, 0.5169, 0.5], ["I", "2a", 0, 0.3094, 0.8658], ["I", "2a", 0, 0.8605, 0.6306], ["Br", "2a", 0, 0.1903, 0.3857], ["Cl", "2a", 0, 0.6404, 0.0954]], "relaxed_in": "r²SCAN+U+rVV10 (U = 1.4 eV on Ti)", "starting_structure": "a calculated one from the Open Quantum Materials Database"}, "ground_state": {"method": "r²SCAN+U+rVV10", "program": "dft", "energy_above_hull_meV_per_atom": 16, "magnetic_order": "antiferromagnetic"}, "notes_on_the_results": {"notes": ["Electrons: 7.05 mₑ along a, 7.36 along b and 76 along c, with a harmonic mean of 10.3. Within the layers the mass runs from 7.05 mₑ along a to 7.36 along b, with a harmonic mean of 7.20. Their density-of-states mass, with all bands and valleys, is 10.8 mₑ. At the edge's own wavevector, the next band of its spin lies 0.02 eV higher. Among the states within 0.1 eV of the edge, that vertical distance falls to zero.", "Holes: 7.87 mₑ along b, 11.8 along a and 62 along c, with a harmonic mean of 13.2. Within the layers the mass runs from 7.87 mₑ along b to 11.8 along a, with a harmonic mean of 9.45. Their density-of-states mass, with all bands and valleys, is 18.2 mₑ. Two bands of one spin meet at the edge, to within 5 meV.", "The magnetic cell is twice as large as the crystal's primitive cell. That folds the bands, so the next band can be the same one, brought from another wavevector.", "The remaining notes are on the crystal's structure and ground state.", "The crystal's relaxation moved far from the starting structure.", "In its magnetic order, a distortion shifts atoms by up to 0.01 Å, which is averaged out in the structure that is given."], "on_the_method": {"known_error": "We have no test on magnets or on bands as narrow as its electrons' and holes', whose masses depend strongly on the functional and the U, and whose real carriers often hop as small polarons."}}, "run_times": {"this_property": ["r²SCAN+U+rVV10 single point with band energies, 6 runs (24 atoms, 60 k-points, spin-polarised): from 28 s (bands at 1 k-point) to 11 min (bands at 320 k-points) on 16 vCPUs, summing to 34 min.", "BoltzTraP2, band interpolation and Boltzmann transport (24 atoms, 24 bands, 331 irreducible k-points): 7 s on 4 vCPUs (AMD EPYC).", "Together these used 9.1 vCPU-hours."]}}